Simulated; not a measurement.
{"formula": "Mo3Cr", "space_group": "Fm-3m", "property": "orbital make-up of the electronic states", "method": {"name": "r²SCAN, with Löwdin's projections of the states", "program": "our DFT code", "known_error": "In our tests on 61 crystals, our DFT code and VASP agreed within 0.05 eV on a centre and 1 point on a share nine times in ten, but another choice of orbitals often changes a share by 10 to 60% of itself, and typically moves a centre by 0.1 eV, or by 0.3 for an early metal's d and 0.7 for a metal's p."}, "notes": ["Our DFT code projects the states on free atoms' orbitals, made orthogonal by Löwdin's method, and our own script averages over energy, so counts and shares are approximate.", "A shell's centre is the mean energy of the middle 80% of its filled states, over all its element's atoms, and its marks are the means around their 10% and 90% points. Its count includes its share of the bonds, so a formally empty shell has one too.", "Energies are from the Fermi level, and states are counted down to −17 eV. A shell may have gaps between its marks, so its centre is a mean and needn't be a level. Weight in a distant band can pull a mark far out, and the centre too.", "Densities of states are of both spins, and are converged to about 5%, except beside narrow peaks and in dips. Those at the Fermi level are averaged over about 0.1 eV, so beside a steep edge they take in its tail.", "The rest of the states lies in shells that aren't named, such as most elements' outer s, or in no orbital, as between the atoms. Most metals' empty p shells aren't projected on, so their neighbours' counts and shares take in part of that weight.", "The remaining notes are on the crystal's structure and ground state.", "r²SCAN puts the magnetic metals Cr, Fe and Co too low in energy beside many of their compounds, so one that has been made can seem unstable, most of all where that element is among its competing phases.", "r²SCAN can give a metal moments that are too large, or that the real one lacks, and can choose the wrong order."], "structure": {"cell": {"a": 6.181}, "sites": [["Mo", "4a", 0, 0, 0], ["Mo", "8c", 0.25, 0.25, 0.25], ["Cr", "4b", 0.5, 0.5, 0.5]], "relaxed_in": "r²SCAN", "starting_structure": "a calculated one from the Alexandria database"}, "values": {"filled_shells": {"Mo 4d": {"electrons_per_atom": 5.2, "centre_eV": -2.94, "lower_mark_eV": -4.7, "upper_mark_eV": -1.1}, "Cr 3d": {"electrons_per_atom": 5.0, "centre_eV": -2.24, "lower_mark_eV": -4.1, "upper_mark_eV": -0.8}}, "states_at_the_fermi_level_per_eV_per_atom": 0.48, "mean_states_per_eV_per_atom_in_ranges_from_the_fermi_level": {"−1.5 to 0 eV": 0.75, "−0.3 to 0 eV": 0.45, "0 to 0.3 eV": 0.51, "0 to 1.5 eV": 1.12}, "shares_at_the_fermi_level_percent": {"Mo 4d": 65, "Cr 3d": 21, "the rest": 13}, "states_at_the_fermi_level_per_eV_per_atom_of_its_element": {"Mo 4d": 0.42, "Cr 3d": 0.41}}, "ground_state": {"method": "r²SCAN", "program": "our DFT code", "energy_above_hull_meV_per_atom": 116, "magnetic_order": "ferrimagnetic"}, "notes_on_the_results": {"notes": ["Within 1.5 eV of the Fermi level the density of states, per eV and atom and averaged over about 0.1 eV, is highest (1.69) at +1.00 eV. Within 1.5 eV of the Fermi level it is lowest (0.39) at −0.25 eV."]}, "run_times": {"this_property": ["Our DFT code, r²SCAN single point with density of states (4 atoms, 10×10×10 k-mesh, 18×18×18 k-mesh for the density of states, spin-polarised): 27 s on 4 vCPUs (AMD EPYC)."]}}